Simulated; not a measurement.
{"formula": "Nb5GaSb2", "space_group": "I4/mcm", "property": "core-level binding energy in X-ray photoemission", "of": {"line": "Sb 3d5/2"}, "method": {"name": "HSE06 without the valence electrons' spin–orbit coupling, with a core electron lifted to the Fermi level on one atom in a supercell of 48 atoms, and the valence electrons relaxed (ΔSCF)", "program": "dft", "known_error": "In our tests without moments, this calculation in HSE06 put 15 measured lines of elements past Ti too low by 0.4 to 2.8 eV, so only differences between one element's crystals should be set against measurements."}, "notes": ["The energies are the calculation's own, with no measured line to set their scale. In the supercell, the DFT code's search for a lower state of the electrons was off. Satellites, vibrations and surfaces are left out."], "values": {"binding_energy_from_the_fermi_level_eV": 525.6, "counted_from": "the Fermi level"}, "structure": {"cell": {"a": 10.588, "c": 5.213}, "sites": [["Nb", "4b", 0, 0.5, 0.25], ["Nb", "16k", 0.0722, 0.2199, 0], ["Ga", "4a", 0, 0, 0.25], ["Sb", "8h", 0.1685, 0.6685, 0]], "relaxed_in": "r²SCAN", "starting_structure": "a calculated one from the Materials Cloud three-dimensional crystals database, as copied in the data set Massive Atomic Diversity"}, "ground_state": {"method": "r²SCAN", "program": "dft", "energy_above_hull_meV_per_atom": 9, "magnetic_order": "none"}, "notes_on_the_results": {"notes": ["The same calculation in plain r²SCAN gives 528.12 eV. Part of that difference is the core's own, and alike in all of the element's crystals."]}, "run_times": {"this_property": ["HSE06 single point (16 atoms, 81 k-points): 51 s on 16 vCPUs (AMD EPYC).", "HSE06 ΔSCF core-level binding energy from a ground state and a spin-polarised core-hole run (48 atoms, 3×3×3 k-mesh): 34 min on 32 vCPUs (Intel Xeon).", "r²SCAN single point (16 atoms, 81 k-points): 15 s on 4 vCPUs (AMD EPYC).", "r²SCAN ΔSCF core-level binding energy from a ground state and a spin-polarised core-hole run (48 atoms, 3×3×3 k-mesh): 2.5 min on 16 vCPUs (AMD EPYC).", "Together these used 19 vCPU-hours."]}}